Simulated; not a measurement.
{"formula": "CdS", "space_group": "P6_3mc", "property": "a dopant's or impurity's charge states, levels and formation energy", "of": {"defect": "Sn on Cd's site"}, "series": ["Guests on Cd's site in CdS (P6_3mc)", "Sn on Cd's site in different crystals"], "results": {"r²SCAN+rVV10": {"method": {"name": "r²SCAN+rVV10 supercell at one k-point, searched from several starting structures in PBEsol, corrected for its size, and set against HSE06's band edges, with the energies of the states that are stable or nearly so from a larger supercell of 96 atoms", "program": "VASP 6.6.1 for the supercells and the alignment of the band edges, and our DFT code for the host's permittivities, gap in HSE06 and competing phases, with our own scripts for the search, the relaxations and the size correction", "known_error": "As it's run here, against 16 measured levels of s and p elements on a site (12 in Si or Ge), this method was 0.09 eV off on average, or 7% of the gap (34% at worst), where guessing mid-gap is 31% off. That passed our mark. It gave no value for 2 more. The tests of the method as it's run here weren't blind: the calculation, and our rules for which values count, were refined after results on those cases had been seen, though nothing was fitted to them. Formation energies were checked only for 8 interstitial 3d metals in Si, and were 0.43 eV (16%) from measured ones on average, and mostly too low.", "formation_energies": "They are VASP's, all shifted by under 0.01 eV, which is our DFT code's difference from it on single points at a charge of +2, each with its own elements. That is because VASP's PAW files here are lighter."}, "values": {"host_band_gap_in_HSE06_eV": 2.23, "stable_charges": [2, 1, 0], "further_charges_may_be_stable": true, "transition_levels": [{"charges": "+2/+1", "above_valence_band_eV": 1.33, "below_conduction_band_eV": 0.9}, {"charges": "+1/0", "above_valence_band_eV": 1.52, "below_conduction_band_eV": 0.71}], "formation_energy_with_fermi_level_at_valence_band_top_eV": {"+2": -1.76, "+1": -0.43, "0": 1.09}, "formation_energy_with_fermi_level_in_mid_gap_eV": 0.47, "growth_for_these_energies": {"favours_the_defect": "most", "chemical_potentials_from_elements_at_0_K_eV": {"Sn": -0.52, "Cd": -1.05}, "in_equilibrium_with": ["solid SnS from the Materials Project"]}, "unpaired_electrons": {"+2": 0, "+1": 1, "0": 0}, "capture_of_a_carrier": {"charge_before": 1, "captures": "hole", "zero_phonon_line_eV": 1.33, "relaxation_energy_eV": 0.69, "mean_phonon_energy_meV": 32, "huang_rhys_factor": 21.7, "classical_barrier_to_nonradiative_capture_eV": 0.15, "emission_peak_if_radiative_eV": 0.64, "emission_width_at_300_K_eV": 0.47}}, "bader_charges": {"method": "Bader's partition of r²SCAN+rVV10's density in our DFT code, on VASP's structures and spins, in units of e. They are usually much smaller than formal charges.", "by_the_cell's_charge": {"+2": {"guest": 1.65, "atom_that_it_replaces": 0.94, "nearest_neighbours": [{"element": "S", "count": 4, "mean_charge": -0.89, "in_the_perfect_crystal": -0.94}]}, "+1": {"guest": 1.3, "atom_that_it_replaces": 0.94, "nearest_neighbours": [{"element": "S", "count": 4, "mean_charge": -0.91, "in_the_perfect_crystal": -0.94}]}, "0": {"guest": 1.07, "atom_that_it_replaces": 0.94, "nearest_neighbours": [{"element": "S", "count": 4, "mean_charge": -0.97, "in_the_perfect_crystal": -0.94}]}}}, "second_code": {"method": "Our DFT code repeated the stable states in r²SCAN+rVV10 as single points on VASP's structures and spins, with its own PAW files and its own energies of the elements. It then searched each for a lower electronic state, with the spin free and the atoms held. The structures, the band edges, any change in a larger supercell and any hydrogen-like estimate are taken from the first calculation, so those aren't checked.", "levels_above_valence_band": {"(+2/+1)": {"VASP_eV": 1.33, "dft_eV": 1.33, "difference_as_percent_of_the_gap": 0.2}, "(+1/0)": {"VASP_eV": 1.52, "dft_eV": 1.52, "difference_as_percent_of_the_gap": -0.1}}, "formation_energy_from_the_elements_in_mid_gap": {"VASP_eV": 0.99, "dft_eV": 0.99, "difference_as_percent": 0.4}, "search_by_charge": {"+2": "It found no state more than 0.05 eV lower.", "+1": "It found no state more than 0.05 eV lower.", "0": "It found no state more than 0.05 eV lower."}}, "g0w0": {"method": "Our DFT code ran G₀W₀ from r²SCAN, without spin–orbit coupling, on the host's own cell, with a k-mesh of 4×4×3, and on the defect's closed shells, with the supercell's 48 sites and one k-point. A closed shell's quasiparticle gives the level with the atoms held, and our own code corrects that for the cell's size, taking its charge as a point. VASP's energy of the relaxation that follows is added where an electron leaves, and subtracted where one arrives. A level that takes several electrons at once is the mean of its steps. These levels weren't converged in the cell's size or checked against measurements, and a d or f level can depend strongly on the functional from which G₀W₀ starts.", "host's_gap_eV": 2.5, "levels": {"(+2/+1)": {"r²SCAN+rVV10's_level_as_percent_of_HSE06's_gap": 60, "G₀W₀'s_level_above_its_valence_band_eV": 1.57, "as_percent_of_its_gap": 63, "steps": [{"from_charge": 2, "to_charge": 1, "G₀W₀'s_level_with_the_atoms_held_eV": 2.22, "r²SCAN+rVV10's_relaxation_energy_eV": 0.61, "change_in_a_larger_supercell_eV": -0.04}]}, "(+1/0)": {"r²SCAN+rVV10's_level_as_percent_of_HSE06's_gap": 68, "G₀W₀'s_level_above_its_valence_band_eV": 1.69, "as_percent_of_its_gap": 68, "steps": [{"from_charge": 0, "to_charge": 1, "G₀W₀'s_level_with_the_atoms_held_eV": 1.23, "r²SCAN+rVV10's_relaxation_energy_eV": 0.49, "change_in_a_larger_supercell_eV": -0.02}]}}}}, "HSE06": {"method": {"name": "HSE06 supercell at one k-point, with the atoms relaxed from where r²SCAN+rVV10 left them after a search in PBEsol, and corrected for its size, with r²SCAN+rVV10's changes of energy in a larger supercell of 96 atoms", "program": "Our DFT code, after the semilocal runs in VASP 6.6.1, with our own scripts for the search, the relaxations and the size correction", "known_error": "As it's run here, against 18 measured levels of s and p elements on a site (13 in Si or Ge), this method was 0.08 eV off on average, or 9% of the gap (36% at worst), and mostly too high, where guessing mid-gap is 32% off. That passed our mark. The tests of the method as it's run here weren't blind: the calculation, and our rules for which values count, were refined after results on those cases had been seen, though nothing was fitted to them."}, "values": {"host_band_gap_eV": 2.23, "stable_charges": [2, 1, 0], "further_charges_may_be_stable": true, "transition_levels": [{"charges": "+2/+1", "above_valence_band_eV": 1.46, "below_conduction_band_eV": 0.77}, {"charges": "+1/0", "above_valence_band_eV": 1.53, "below_conduction_band_eV": 0.7}], "capture_of_a_carrier": {"charge_before": 1, "captures": "hole", "zero_phonon_line_eV": 1.46, "relaxation_energy_eV": 0.69, "mean_phonon_energy_meV": 33, "huang_rhys_factor": 20.8, "classical_barrier_to_nonradiative_capture_eV": 0.21, "emission_peak_if_radiative_eV": 0.76, "emission_width_at_300_K_eV": 0.47}}}, "DD-RSH-CAM": {"method": {"name": "DD-RSH-CAM supercell at one k-point, with the atoms relaxed from where r²SCAN+rVV10 left them after a search in PBEsol, and corrected for its size, with r²SCAN+rVV10's changes of energy in a larger supercell of 96 atoms", "program": "Our DFT code, after the semilocal runs in VASP 6.6.1, with our own scripts for the search, the relaxations and the size correction", "known_error": "As it's run here, against 16 measured levels of s and p elements on a site (13 in Si or Ge), this method was 0.10 eV off on average, or 10% of the gap (42% at worst), and mostly too high, where guessing mid-gap is 31% off. That passed our mark. It gave no value for 2 more. The tests of the method as it's run here weren't blind: the calculation, and our rules for which values count, were refined after results on those cases had been seen, though nothing was fitted to them."}, "values": {"host_band_gap_eV": 2.81, "stable_charges": [2, 1, 0], "further_charges_may_be_stable": true, "transition_levels": [{"charges": "+2/+1", "above_valence_band_eV": 1.91, "below_conduction_band_eV": 0.9}, {"charges": "+1/0", "above_valence_band_eV": 1.99, "below_conduction_band_eV": 0.82}]}}}, "formation_energy_from_the_elements_in_mid_gap": {"about": "The guest comes from its element at 0 K, and any atom that it replaces returns to its own, so no compound limits their chemical potentials. The Fermi level is in the middle of HSE06's gap, and each method has its own lowest charge there. The elements have r²SCAN's structures and magnetic orders in each method, but for weak moments and moves worth under 0.05 eV, and any change that r²SCAN found in a larger supercell is added in each. Unless it's noted otherwise, the r²SCAN and rev-vdW-DF2 values are VASP's, shifted by our DFT code's difference from it on single points in r²SCAN. The HSE06 value comes from the same code and supercells as its levels, with no dispersion forces. The rev-vdW-DF2 value comes from single points in VASP on r²SCAN's structures and spins, at each charge within 0.5 eV of the lowest in r²SCAN. HSE06's and rev-vdW-DF2's formation energies haven't been checked against measurements.", "r²SCAN+rVV10": {"program": "VASP, shifted towards our DFT code", "charge": 2, "energy_eV": 0.99}, "HSE06": {"program": "our DFT code", "charge": 2, "energy_eV": 0.98, "by_charge_with_fermi_level_at_valence_band_top_eV": {"+2": -1.25, "+1": 0.2, "0": 1.73}}, "rev-vdW-DF2": {"program": "VASP, shifted towards our DFT code", "charge": 2, "energy_eV": 0.9}, "agreement": {"on_the_sign": "they agree", "spread_eV": 0.09, "spread_as_percent_of_the_mean_size": 9}}, "explaining_quantities": {"about": "These are for the first supercell, and the charges that came out stable, except those whose energy is only an estimate. Each functional relaxes from the last one's structure, and stops once it's predicted to gain under 8 meV more (16 in r²SCAN, after its first step), so distances may be a few hundredths of an Å off its own minimum, or still the last one's. One k-point can split bonds that should be equal, by as much as 6% for a soft centre in a narrow gap, and so a splitting of that size doesn't show a real distortion. A guest's move off its site may be false too. Orbitals are Kohn–Sham ones at the supercell's one k-point, which misses the band edges, and count from that functional's own valence-band top with no correction for the cell's charge, so they aren't transition levels. The nearest atoms needn't all be bonded.", "host_band_edges_on_r²SCAN+rVV10's_structure_with_the_mean_potentials_aligned": {"r²SCAN+rVV10": {"valence_band_top_eV": 0.0, "conduction_band_bottom_eV": 1.6}, "HSE06": {"valence_band_top_eV": -0.38, "conduction_band_bottom_eV": 1.85}}, "host_static_permittivity_in_r²SCAN_principal_values": [8.5, 8.5, 9.1], "r²SCAN+rVV10": {"moments_and_shares": "within VASP's atomic spheres", "nearest_atoms_of_the_replaced_atom_Å": {"S": [2.53, 2.53, 2.53, 2.54]}, "by_charge": {"+2": {"nearest_atoms_Å": {"S": [2.41, 2.42, 2.42, 2.42]}, "guest_off_its_site_Å": 0.01, "largest_move_of_a_host_atom_Å": 0.13, "the_cell's_moment_μB": 0, "highest_filled_orbital": {"eV": -0.3, "percent_on_the_guest": 0}, "lowest_empty_orbital": {"eV": 1.88, "percent_on_the_guest": 28}}, "+1": {"no_atom_moved_in_this_functional": true, "nearest_atoms_Å": {"S": [2.58, 2.59, 2.59, 2.59]}, "guest_off_its_site_Å": 0.01, "largest_move_of_a_host_atom_Å": 0.07, "the_cell's_moment_μB": 1, "moment_on_the_guest_μB": 0.19, "highest_filled_orbital": {"eV": 1.08, "percent_on_the_guest": 31}, "lowest_empty_orbital": {"eV": 1.59, "percent_on_the_guest": 30}}, "0": {"no_atom_moved_in_this_functional": true, "nearest_atoms_Å": {"S": [2.73, 2.73, 2.73, 2.75]}, "guest_off_its_site_Å": 0.07, "largest_move_of_a_host_atom_Å": 0.28, "the_cell's_moment_μB": 0, "highest_filled_orbital": {"eV": 1.09, "percent_on_the_guest": 28}, "lowest_empty_orbital": {"eV": 2.61, "percent_on_the_guest": 3}}}}, "HSE06": {"moments_and_shares": "Hirshfeld's and Voronoi's, in our DFT code", "nearest_atoms_of_the_replaced_atom_Å": {"S": [2.53, 2.53, 2.53, 2.54]}, "by_charge": {"+2": {"nearest_atoms_Å": {"S": [2.42, 2.42, 2.42, 2.43]}, "guest_off_its_site_Å": 0.02, "largest_move_of_a_host_atom_Å": 0.12, "the_cell's_moment_μB": 0, "highest_filled_orbital": {"eV": -0.32, "percent_on_the_guest": 0}, "lowest_empty_orbital": {"eV": 2.52, "percent_on_the_guest": 20}}, "+1": {"nearest_atoms_Å": {"S": [2.56, 2.56, 2.56, 2.57]}, "guest_off_its_site_Å": 0.01, "largest_move_of_a_host_atom_Å": 0.07, "the_cell's_moment_μB": 1, "moment_on_the_guest_μB": 0.22, "highest_filled_orbital": {"eV": 1.38, "percent_on_the_guest": 24}, "lowest_empty_orbital": {"eV": 2.28, "percent_on_the_guest": 23}}, "0": {"no_atom_moved_in_this_functional": true, "nearest_atoms_Å": {"S": [2.73, 2.73, 2.73, 2.75]}, "guest_off_its_site_Å": 0.07, "largest_move_of_a_host_atom_Å": 0.28, "the_cell's_moment_μB": 0, "highest_filled_orbital": {"eV": 1.22, "percent_on_the_guest": 22}, "lowest_empty_orbital": {"eV": 3.25, "percent_on_the_guest": 2}}}}, "DD-RSH-CAM": {"moments_and_shares": "Hirshfeld's and Voronoi's, in our DFT code", "nearest_atoms_of_the_replaced_atom_Å": {"S": [2.53, 2.53, 2.53, 2.54]}, "by_charge": {"+2": {"no_atom_moved_in_this_functional": true, "nearest_atoms_Å": {"S": [2.41, 2.42, 2.42, 2.42]}, "guest_off_its_site_Å": 0.01, "largest_move_of_a_host_atom_Å": 0.13, "the_cell's_moment_μB": 0, "highest_filled_orbital": {"eV": -0.33, "percent_on_the_guest": 0}, "lowest_empty_orbital": {"eV": 3.17, "percent_on_the_guest": 19}}, "+1": {"nearest_atoms_Å": {"S": [2.54, 2.55, 2.55, 2.56]}, "guest_off_its_site_Å": 0.01, "largest_move_of_a_host_atom_Å": 0.06, "the_cell's_moment_μB": 1, "moment_on_the_guest_μB": 0.23, "highest_filled_orbital": {"eV": 1.63, "percent_on_the_guest": 25}, "lowest_empty_orbital": {"eV": 3.01, "percent_on_the_guest": 22}}, "0": {"no_atom_moved_in_this_functional": true, "nearest_atoms_Å": {"S": [2.73, 2.73, 2.73, 2.75]}, "guest_off_its_site_Å": 0.07, "largest_move_of_a_host_atom_Å": 0.28, "the_cell's_moment_μB": 0, "highest_filled_orbital": {"eV": 1.38, "percent_on_the_guest": 22}, "lowest_empty_orbital": {"eV": 3.88, "percent_on_the_guest": 2}}}}}, "structure": {"host": {"relaxed_in": "r²SCAN+rVV10", "relaxed_by": "our DFT code", "cell": {"a": 4.144, "c": 6.736}, "sites": [["Cd", "2b", "1/3", "2/3", 0], ["S", "2b", "1/3", "2/3", 0.3768]], "starting_structure": "a measured one from the Crystallography Open Database"}, "defect_in_r²SCAN+rVV10": {"supercell_vectors_Å": [[8.287, 0.0, -6.736], [-4.144, 7.177, -6.736], [4.144, 7.177, 6.736]], "the_16_nearest_atoms_from_the_guest_by_charge_Å": {"+2": [["S", -1.98, -1.14, -0.79], ["S", 1.97, -1.15, -0.79], ["S", 0.0, 2.28, -0.79], ["S", 0.02, 0.01, 2.42], ["Cd", -2.11, -1.23, 3.37], ["Cd", -2.05, -1.17, -3.44], ["Cd", 0.0, 2.47, 3.37], ["Cd", 2.16, -1.21, 3.37], ["Cd", 0.02, 2.39, -3.44], ["Cd", 2.07, -1.19, -3.44], ["Cd", 2.14, 3.61, 0.05], ["Cd", -4.19, 0.05, 0.05], ["Cd", 4.2, 0.04, 0.02], ["Cd", 2.05, -3.66, 0.05], ["Cd", -2.14, 3.62, 0.02], ["Cd", -2.06, -3.66, 0.02]], "+1": [["S", 2.11, -1.22, -0.86], ["S", -2.11, -1.22, -0.86], ["S", 0.0, 2.44, -0.86], ["S", 0.02, 0.01, 2.59], ["Cd", -2.1, -1.21, 3.39], ["Cd", -2.06, -1.19, -3.44], ["Cd", -2.12, 3.61, 0.02], ["Cd", 0.02, 2.45, 3.39], ["Cd", 4.19, 0.02, 0.02], ["Cd", -4.19, 0.02, 0.0], ["Cd", -2.07, -3.65, 0.01], ["Cd", 2.12, 3.62, 0.01], ["Cd", 2.15, -1.22, 3.39], ["Cd", 2.08, -3.65, 0.0], ["Cd", 0.02, 2.41, -3.44], ["Cd", 2.09, -1.19, -3.44]], "0": [["S", 2.27, -1.25, -0.85], ["S", 0.05, 2.59, -0.87], ["S", 0.07, 0.03, 2.73], ["S", -2.25, -1.31, -0.88], ["S", 0.06, 0.03, -4.12], ["Cd", -2.05, -1.19, -3.39], ["Cd", -2.03, -1.17, 3.43], ["Cd", 2.17, -1.17, -3.37], ["Cd", -2.05, 3.64, 0.05], ["Cd", -4.18, 0.01, 0.01], ["Cd", 0.07, 2.46, -3.38], ["Cd", -2.07, -3.64, 0.06], ["Cd", 2.14, -3.61, 0.01], ["Cd", 0.07, 2.45, 3.44], ["Cd", 2.17, -1.19, 3.44], ["Cd", 2.15, 3.65, 0.02]]}}}, "notes": {"on all the methods": ["Charges from +2 to 0 were calculated, in a supercell of 48 atoms whose images lie 10.7 Å apart. There, at one mean-value k-point, away from Γ, VASP relaxed 23 defect structures with PBEsol, and then, with r²SCAN+rVV10, the best at each charge that the defect held. A relaxation stops, often at its first step in the second functional, once it is predicted to gain under 4 meV more in the first or 8 meV in the second (16 after its first step), and that gain is counted. One that runs out of steps may have up to 50 meV left. The size correction (after Kumagai and Oba) uses a static permittivity of 8.5 to 9.1 by axis. Of the structures in PBEsol, 12 began from random distortions, at charges of +2, +1 and 0. Where PBEsol left other forms near the best there, the lowest few were relaxed in r²SCAN+rVV10 too. That stage found no clearly lower state that is counted.", "No run was made at a negative charge, since the search stops where PBEsol shows no level of the defect's own for more electrons, so such a state isn't ruled out.", "Only the nearest neighbours are listed, so longer bonds may be left out.", "Every value leaves out spin–orbit coupling, which in r²SCAN+rVV10 hardly changes the host's gap.", "The host was relaxed with its symmetry kept. On a coarser k-mesh that both codes took, VASP's gap with the supercell's PAW files differs from our DFT code's in HSE06 by −0.007 eV (−0.3%), and in DD-RSH-CAM by +0.011 eV (+0.4%).", "DD-RSH-CAM's share of exact exchange comes from the electronic permittivity in r²SCAN, and wasn't made self-consistent. Fitted to the screening in the random-phase approximation on r²SCAN's bands, its inverse range is 1.25 Å⁻¹.", "The search can still miss a lower structure. In 91 settled defects of a random sample, twelve further random starting structures at each charge that they held lowered the least energy at some Fermi level by over 0.1 eV in 11, in r²SCAN's first supercell. The median of those falls was 0.4 eV (17% of the gap), and the largest 1.9 eV. Counting unstable charges too, 27 of 424 states fell by over 0.1 eV. This record's values include no such further random structures.", "To scale any error here, 0.1 eV is 4.5% of this crystal's gap in HSE06. The tests and other runs of ours that the methods' notes cite mostly used earlier builds of the programs."], "on r²SCAN+rVV10": ["Aligned by the mean electrostatic potential, HSE06's valence-band top lies 0.38 eV below r²SCAN+rVV10's, and its conduction-band bottom 0.26 eV above r²SCAN+rVV10's, whose gap is 1.60 eV with the supercell's settings. Unless it is said below, a deep level stays put while those edges move, so its depth changes by that edge's shift.", "With r²SCAN+rVV10, VASP also relaxed the states that are stable or nearly so in a larger supercell, of 96 atoms whose images lie 13.5 Å apart, and corrected them likewise. That changed their energies by +0.03 eV at +2, −0.01 eV at +1 and −0.03 eV at 0. The results include those changes, while the structures and the relaxation that follows a capture are the first cell's. Any other charge takes the change of the nearest one that was repeated. Counting from the valence-band top, the first cell alone gave (+2/+1) at 1.37 eV; (+1/0) at 1.54 eV.", "At a charge of +2, it has 4 S at 2.42 Å, where Cd had 4 S at 2.53 Å. At a charge of +1, with one unpaired electron and 90% of the atoms' spin on one Sn and four S, it has 4 S at 2.59 Å, where Cd had 4 S at 2.53 Å. At a charge of 0, it has 4 S at 2.73 Å, where Cd had 4 S at 2.53 Å.", "At a charge of +1 the defect can capture a hole from the valence-band top, which frees 1.33 eV. The atoms then move, by 2.5 amu^½ Å in mass-weighted distance, and give 0.69 eV to phonons, so the emission peaks at 0.64 eV. Of that relaxation, 0.13 eV is the correction for the cell's size, mostly for the ions' polarisation beyond it. The motion and its forces are only those within the cell. By the forces that set off that motion, the phonons' mean energy is 32 meV, and so the Huang–Rhys factor is 22. That makes the band 0.35 eV wide at half its height in the cold, and 0.47 eV at 300 K. The two states' parabolas cross 0.15 eV up, which is the classical barrier to capture without light. Any error in HSE06's gap passes into these energies. Stiff modes rule the phonons' mean energy, so the Huang–Rhys factor is a lower bound. In our tests of an earlier version of this method in GaN, emission peaks were 0.15 to 0.9 eV too low, or 4 to 26% of its gap.", "With the Fermi level less than 0.88 eV above the valence-band top its energy is below zero, so it would form until it had pushed the Fermi level back.", "The charge +1 is stable by only 0.10 eV, which is within this method's error, so it may not be stable at all.", "The chemical potentials rest on energies at 0 K in r²SCAN+rVV10, by our DFT code, of the elements, the host and any competing phases, each relaxed within its symmetry and searched for lower magnetic states in small cells. Those phases were picked from lists of known and predicted crystals by earlier calculations and learned potentials' estimates, so one may have been missed. Unmeasured cells that seem to be only the host with a little of the guest weren't counted.", "The formation energy depends only on the difference between the two chemical potentials, and other pairs may give the same."], "on HSE06": ["Our DFT code then relaxed the perfect cell and three of the defect's structures in HSE06, on the same lattice but without dispersion forces. The perfect cell's atoms hardly moved. The valence-band top and the gap of 2.23 eV are HSE06's by our DFT code for the crystal's own cell, whose atoms were relaxed likewise, but on a k-mesh and with its symmetry kept. That hardly changed the gap.", "At each structure's end our DFT code searched for a lower electronic state, with the net spin free. The atoms were held in that search, so it can miss a state that is lower only once they have moved. For the states that count it found none more than 0.03 eV lower.", "With r²SCAN+rVV10, VASP also relaxed the states that are stable or nearly so in a larger supercell, of 96 atoms whose images lie 13.5 Å apart, and corrected them likewise. That changed their energies by +0.03 eV at +2, −0.01 eV at +1 and −0.03 eV at 0. HSE06 wasn't run in that cell, and its energies at those charges are given the same changes. Any other charge takes the change of the nearest one that was repeated.", "As the Fermi level rises through the gap, the defect's charge goes from +2 to +1, then 0. (+2/+1) lies 1.46 eV above the valence-band top and 0.77 eV below the conduction-band bottom. (+1/0) lies 1.53 eV above the valence-band top and 0.70 eV below the conduction-band bottom. No negative state was found to be stable in the gap.", "Counting from the valence-band top, the study from r²SCAN+rVV10's energies, in the same gap, has (+2/+1) at 1.33 eV; (+1/0) at 1.52 eV.", "At a charge of +2, it has 4 S at 2.43 Å, where Cd had 4 S at 2.53 Å. At a charge of +1, with one unpaired electron and 82% of the atoms' spin on one Sn and four S, it has 4 S at 2.57 Å, where Cd had 4 S at 2.53 Å. At a charge of 0, it has 4 S at 2.73 Å, where Cd had 4 S at 2.53 Å.", "The defect's own relaxation in HSE06 gained 0.00 eV at +2, 0.00 eV at +1 and 0.00 eV at 0.", "At a charge of +1 the defect can capture a hole from the valence-band top, which frees 1.46 eV. The atoms then move, by 2.5 amu^½ Å in mass-weighted distance, and give 0.69 eV to phonons, so the emission peaks at 0.76 eV. Of that relaxation, 0.15 eV is the correction for the cell's size, mostly for the ions' polarisation beyond it. The motion and its forces are only those within the cell. By the forces that set off that motion, the phonons' mean energy is 33 meV, and so the Huang–Rhys factor is 21. That makes the band 0.36 eV wide at half its height in the cold, and 0.47 eV at 300 K. The two states' parabolas cross 0.21 eV up, which is the classical barrier to capture without light. Any error in HSE06's gap passes into these energies. Stiff modes rule the phonons' mean energy, so the Huang–Rhys factor is a lower bound. This hybrid's light, as it's calculated here, wasn't checked against measurement.", "The charge +1 is stable by only 0.04 eV, which is within this method's error, so it may not be stable at all."], "on DD-RSH-CAM": ["Our DFT code then relaxed the perfect cell and three of the defect's structures in DD-RSH-CAM, on the same lattice but without dispersion forces. The perfect cell's atoms hardly moved. The valence-band top and the gap of 2.81 eV are DD-RSH-CAM's by our DFT code for the crystal's own cell, whose atoms were relaxed likewise, but on a k-mesh and with its symmetry kept. That hardly changed the gap. DD-RSH-CAM's share of exact exchange falls from 100% at short range to 18% at long range, which is the inverse of the crystal's electronic permittivity, and is half way between at 0.4 Å.", "At each structure's end our DFT code searched for a lower electronic state, with the net spin free. The atoms were held in that search, so it can miss a state that is lower only once they have moved. For the states that count it found none more than 0.03 eV lower.", "With r²SCAN+rVV10, VASP also relaxed the states that are stable or nearly so in a larger supercell, of 96 atoms whose images lie 13.5 Å apart, and corrected them likewise. That changed their energies by +0.03 eV at +2, −0.01 eV at +1 and −0.03 eV at 0. DD-RSH-CAM wasn't run in that cell, and its energies at those charges are given the same changes. Any other charge takes the change of the nearest one that was repeated.", "No negative state was found to be stable in the gap.", "Counting from the valence-band top, the study from r²SCAN+rVV10's energies, in HSE06's gap of 2.2 eV, has (+2/+1) at 1.33 eV; (+1/0) at 1.52 eV. That puts (+2/+1) 0.90 eV and (+1/0) 0.71 eV below HSE06's conduction-band bottom.", "At a charge of +2, it has 4 S at 2.42 Å, where Cd had 4 S at 2.53 Å. At a charge of +1, with one unpaired electron and 82% of the atoms' spin on one Sn and four S, it has 4 S at 2.55 Å, where Cd had 4 S at 2.53 Å. At a charge of 0, it has 4 S at 2.73 Å, where Cd had 4 S at 2.53 Å.", "The defect's own relaxation in DD-RSH-CAM gained 0.00 eV at +2, 0.01 eV at +1 and 0.00 eV at 0.", "Of that relaxation, 0.14 eV is the correction for the cell's size, mostly for the ions' polarisation beyond it. The motion and its forces are only those within the cell. By the forces that set off that motion, the phonons' mean energy is 35 meV, and so the Huang–Rhys factor is 19. That makes the band 0.36 eV wide at half its height in the cold, and 0.47 eV at 300 K. The two states' parabolas cross 0.58 eV up, which is the classical barrier to capture without light. Any error in DD-RSH-CAM's gap passes into these energies. Stiff modes rule the phonons' mean energy, so the Huang–Rhys factor is a lower bound. This hybrid's light, as it's calculated here, wasn't checked against measurement.", "The charge +1 is stable by only 0.04 eV, which is within this method's error, so it may not be stable at all."]}, "run_times": ["HSE06 single point, with a search for lower states, in our DFT code, 2 runs (48 atoms): 53 to 164 s each on 8 vCPUs (AMD EPYC).", "HSE06 relaxation, with a search for lower states, in our DFT code, 4 runs (48 atoms): 53 to 251 s each on 8 vCPUs (AMD EPYC).", "HSE06 band edges of the host in our DFT code (4 atoms): 5 s on 16 vCPUs (AMD EPYC).", "HSE06 relaxation of the host's own cell in our DFT code (4 atoms): 7 s on 8 vCPUs (AMD EPYC).", "DD-RSH-CAM single point, with a search for lower states, in our DFT code, 2 runs (48 atoms): 69 to 169 s each on 8 vCPUs (AMD EPYC).", "DD-RSH-CAM relaxation, with a search for lower states, in our DFT code, 4 runs (48 atoms): 79 to 403 s each on 8 vCPUs (AMD EPYC, Intel Xeon).", "DD-RSH-CAM band edges of the host in our DFT code (4 atoms): 6 s on 16 vCPUs (AMD EPYC).", "DD-RSH-CAM relaxation of the host's own cell in our DFT code (4 atoms): 24 s on 8 vCPUs (Intel Xeon).", "HSE06 single point of a reference in our DFT code, 2 runs (2 atoms): 12 to 17 s each on 8 vCPUs (AMD EPYC).", "r²SCAN+rVV10 single point, with a search for lower states, in our DFT code, 4 runs (48 atoms): 30 to 129 s each on 8 vCPUs (AMD EPYC).", "r²SCAN+rVV10 single point of a reference in our DFT code, 2 runs (2 atoms): 4 to 8 s each on 8 vCPUs (AMD EPYC).", "G₀W₀ of the host in our DFT code (4 atoms): 8 s on 16 vCPUs (AMD EPYC).", "G₀W₀ of a doped supercell in our DFT code, 2 runs (48 atoms): 130 to 181 s each on 16 vCPUs (AMD EPYC, Intel Xeon)."]}